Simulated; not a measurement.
{"formula": "ZrCoGe3", "space_group": "Cmmm", "property": "plasma frequency and Fermi velocity", "method": {"name": "r²SCAN", "program": "The DFT code and BoltzTraP2 26.3.1", "known_error": "In our tests on 28 metals, its plasma frequencies missed the measured ones by 13% in the median and were mostly too high, most of all in the magnets Fe and FeSn, at 1.7 and 2.6 times the measured."}, "notes": ["BoltzTraP2 interpolated the bands from 585 irreducible k-points. The sums over the Fermi surface are at 300 K, without spin–orbit coupling. The plasma frequency is Drude's, unscreened. All electrons are taken to have one mean free path λ, which isn't calculated. Correlations that make electrons heavier are left out.", "The remaining notes are on the crystal's structure and ground state.", "r²SCAN puts the magnetic metals Cr, Fe and Co too low in energy beside many of their compounds, so one that has been made can seem unstable, most of all where that element is among its competing phases."], "caution": "The crystal's structure or ground state is in some doubt; see the notes after the results.", "values": {"plasma_frequency_eV": 3.51, "rms_fermi_velocity_1e5_m_per_s": 5.13, "resistivity_times_mean_free_path_1e-16_ohm_m2": 21.5, "lowest_plasma_frequency_eV": 2.2, "highest_plasma_frequency_eV": 4.14, "resistivity_times_mean_free_path_along_best_axis_1e-16_ohm_m2": 15.1, "resistivity_times_mean_free_path_along_worst_axis_1e-16_ohm_m2": 51.5}, "structure": {"cell": {"a": 4.008, "b": 21.052, "c": 3.904}, "sites": [["Zr", "4i", 0, 0.1708, 0], ["Co", "4j", 0, 0.387, 0.5], ["Ge", "4i", 0, 0.4412, 0], ["Ge", "4j", 0, 0.0595, 0.5], ["Ge", "4j", 0, 0.283, 0.5]], "relaxed_in": "r²SCAN", "starting_structure": "a calculated one from the Alexandria database"}, "ground_state": {"method": "r²SCAN", "program": "dft", "energy_above_hull_meV_per_atom": 60, "magnetic_order": "none"}, "notes_on_the_results": {"notes": ["The plasma frequency is 4.14 eV along c, 3.87 along a and 2.20 along b, with a root mean square of 3.51. On their own k-mesh, these sums have 0.29 states per eV and atom at the Fermi level.", "The resistivity times λ is 15.1 × 10⁻¹⁶ Ω m² along c, 18.6 along a and 51.5 along b, with a harmonic mean of 21.5.", "The remaining notes are on the crystal's structure and ground state.", "Another structure of this formula, one from Alexandria in space group Pbcm, lies 36 meV per atom below the crystal."]}, "run_times": {"this_property": ["r²SCAN single point with band energies, 5 runs (10 atoms, 288 k-points): from 12 s (bands at 585 k-points) to 35 s (bands at 320 k-points) on 16 vCPUs, summing to 88 s.", "BoltzTraP2, band interpolation and Boltzmann transport, 3 runs (10 atoms, 4 bands): from 3 s (96 irreducible k-points) to 4 s (585 irreducible k-points) on 4 vCPUs (AMD EPYC), summing to 10 s.", "Together these used 24 vCPU-minutes."]}}